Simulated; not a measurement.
{"formula": "AgVO2(IO3)2", "space_group": "Pccn", "property": "a calculation that gave no result", "of": "an insulator's optical gap, which is its quasiparticle gap less the exciton's binding", "method": {"name": "G₀W₀ with the Bethe–Salpeter equation, starting from the crystal as relaxed in r²SCAN", "program": "dft", "in_general": "The lowest singlet exciton's binding energy is taken off G₀W₀'s gap from r²SCAN, which copper can make 1 eV too low. Spin–orbit coupling, phonons and the ions' screening are left out. The result missed 45 measured optical gaps above 3 eV by 0.4 eV on average, against HSE06's 0.8. It was 0.3 eV too high in d⁰ and f⁰ oxides under 5 eV, probably partly because our basis is incomplete, and averaged 0.3 too low above 5 eV. The DFT code calculates the quasiparticle levels and solves the equation. Our own scripts extrapolate both in k-points and basis, subtract the binding from the gap, and use the Wannier–Mott formula for an exciton that is too wide."}, "notes": ["Its times may leave out other runs that it had begun."], "structure": {"cell": {"a": 10.695, "b": 17.814, "c": 14.133}, "sites": [["Ag", "8e", 0.2381, 0.1403, 0.2413], ["Ag", "8e", 0.248, 0.1347, 0.0129], ["V", "8e", 0.2312, 0.6072, 0.2371], ["V", "8e", 0.2356, 0.612, 0.9928], ["I", "8e", -0.0022, 0.5121, 0.3775], ["I", "8e", 0.0093, 0.2155, 0.6234], ["I", "8e", 0.0185, 0.7064, 0.6239], ["I", "8e", 0.0432, 0.0179, 0.375], ["O", "8e", 0.069, 0.1197, 0.6214], ["O", "8e", 0.0813, 0.1013, 0.1203], ["O", "8e", 0.1004, 0.1347, 0.8806], ["O", "8e", 0.1092, 0.1109, 0.3804], ["O", "8e", 0.1057, 0.2442, 0.7253], ["O", "8e", 0.1088, 0.6635, 0.7229], ["O", "8e", 0.1068, 0.2499, 0.0267], ["O", "8e", 0.1065, 0.5316, 0.276], ["O", "8e", 0.1142, 0.5242, 0.4723], ["O", "8e", 0.1218, 0.6724, 0.528], ["O", "8e", 0.1233, 0.6685, 0.0211], ["O", "8e", 0.1324, 0.5203, 0.9779], ["O", "8e", 0.1384, 0.5135, 0.776], ["O", "8e", 0.1386, 0.6764, 0.2225], ["O", "8e", 0.2431, 0.6266, 0.8747], ["O", "8e", 0.2469, 0.5698, 0.1261]], "relaxed_in": "r²SCAN", "starting_structure": "a measured one from the Crystallography Open Database"}, "notes_on_the_results": {"notes": ["It was stopped before it finished."]}, "run_times": {"this_calculation": ["r²SCAN single point with band energies (192 atoms, 24 k-points, bands at 53 k-points): 8.9 min on 16 vCPUs (AMD EPYC).", "G₀W₀@r²SCAN quasiparticle energies with their ground state, 3 runs (192 atoms): from 6.2 min (1 k-point, 7,026 bands, 100 eV screening cutoff) to 14 min (2 k-points, 7,026 bands, 100 eV screening cutoff) on 60 vCPUs (AMD EPYC), summing to 29 min.", "r²SCAN DFPT permittivity and Born charges with their ground state, out of memory (192 atoms, 24 k-points): 84 s on 32 vCPUs (AMD EPYC).", "Together these used 32 vCPU-hours."]}}